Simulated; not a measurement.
{"step": "CH2CHCC* → CHCHCC* + H*", "face": "PtSi(011)", "about": "Part of a network of reactions for the thermal atomic layer deposition of PtSi on itself. The slab was cut from the crystal at rev-vdW-DF2's lattice (a = 5.657, b = 3.626, c = 5.967 Å), and is 8.2 Å thick, with its lowest 50% of atoms held and Si outermost. In rev-vdW-DF2 it had the lowest surface energy of 37 endings of 9 low-index faces that aren't polar, each in its smallest cell, at chemical potentials midway between those of the film's equilibria with its two neighbouring solids. In rev-vdW-DF2's tests of this slab with Cl, CO and an adatom, a finer k-mesh than the energies' moved an energy of adsorption by up to 0.02 eV (1.4%), and more held layers by 0.11 eV (9.7%), where the percentages are of those energies' mean size.", "method": "Plane-wave PAW DFT in our DFT code. rev-vdW-DF2 made the structures and vibrations, from starts that learned potentials proposed, and r²SCAN+rVV10, optB88-vdW and RPBE are single points on those structures. optB88-vdW is close kin to rev-vdW-DF2, so their agreement shows little, and RPBE has no dispersion, so it binds large fragments too weakly. A star marks what is adsorbed. Each fragment is alone in its cell on a clean face, where a film that grows is crowded and rough. Energies are electronic, with no zero-point energy unless they say so. The slab is Pt48Si48, with its lowest 48 atoms held, in a cell of 1.58 nm² by 25 Å, with a dipole correction. Its k-mesh is 2×2 shifted for structures and 2×2 shifted for energies, which are extrapolated from a Gaussian smearing of 0.2 eV. Each energy had a search for lower electronic states. rev-vdW-DF2's also tested for a magnet, and the other methods have spin only where it found one. Wavenumbers are with the slab held still, so by the reduced mass the stretch of a bond to one of its atoms is too low, by up to about half where that atom is much the lighter. Reactants and products are each at their lowest found, and apart, from runs that aren't among those timed here. Atoms count as bonded within 1.22 times the sum of their covalent radii plus 0.1 Å, and hollows of different stacking aren't told apart.", "search": "The learned potential PET-MAD began 18 scans and 40 guesses with the bonds half made, and refined the lowest, which it also tried at 24 other places. Another learned potential climbed from 32 copies of the lowest tops. DFT tried 4 of the lowest paths, and a lower one may exist. Moves between sites and conformers are taken to be faster than the step. One calculator jumped between all these structures, which is the likely cause of any warning on its trajectory's energy.", "known_errors": ["Against 15 barriers of small molecules on Ru, Rh, Ir and NiAl, derived from measurements (three are those of functionals that match molecular beams, one of them RPBE), the mean absolute error was 0.41 eV (46% of the mean size) in rev-vdW-DF2, 0.50 (55%) in r²SCAN+rVV10, 0.35 (39%) in optB88-vdW and 0.16 (18%) in RPBE. On average rev-vdW-DF2 put the 7 from the gas 0.56 eV (77%) too low, the 5 splittings on the surface 0.29 eV (31%) too low and the 3 recombinations 0.28 eV (22%) too high. In rev-vdW-DF2, 29 differences between them of over 0.2 eV (0.87 on average) were 58% off, and 86% had the right sign. So rev-vdW-DF2 missed our pass mark (0.2 eV and 25%, with differences under 50% off and 85% right in sign). RPBE met it. Trends between faces are barely tested. No measured case had a halogen, a precursor or a large ligand, or was on Mo or a silicide.", "A random 162 steps were searched again on PET-MAD alone, about three times as hard and from another seed. In rev-vdW-DF2 its top was over 0.1 eV lower (about 14% of a typical barrier) in 24, and that much higher in 11. Only 10 of the lower ones were converged saddles that lead to the products, and those were at most 0.5 eV lower.", "As a test of the program alone, VASP made r²SCAN+rVV10 single points on the same structures for 1099 steps of smaller fragments without spin. Its barriers differed from our DFT code's by a mean 0.004 eV (0.6% of their mean size), and by at most 0.03."], "outcome": "The top is a saddle that was converged on DFT's forces, with a negative curvature along its mode. DFT relaxations from its two sides gave the structures before and after it. Those could stop at 0.05 eV/Å, so either may be a shelf and no true minimum.", "top_above_the_reactants_eV": {"rev-vdW-DF2": 1.08, "r²SCAN+rVV10": 1.15, "optB88-vdW": 1.14, "RPBE": 0.95, "range": "0.20 eV, 19% of their mean size (0.07 eV without RPBE)"}, "reaction_energy_eV": {"rev-vdW-DF2": -0.29, "r²SCAN+rVV10": -0.39, "optB88-vdW": -0.32, "RPBE": -0.53, "range": "0.24 eV, 63% of their mean size (0.10 eV without RPBE)", "signs": "agree"}, "rates": {"about": "By transition-state theory, at kT/h over the highest in free energy of the top and the two sides, with no tunnelling, diffusion or count of equivalent paths. Where two fragments meet, a constant is per site, and is to be multiplied by both coverages. The adsorbate's atoms vibrate harmonically on a rigid slab, with imaginary modes and those under 50 cm⁻¹ raised to that, which understates the entropy of what is loosely bound.", "°C": [200, 300, 400], "forward": {"rev-vdW-DF2_zero_point_change_to_the_top_eV": -0.18, "rev-vdW-DF2_prefactor_over_the_top_at_300_°C_per_s": "2.7e+13", "log10_rate_constant_per_s": {"rev-vdW-DF2": [3.8, 5.5, 6.8], "r²SCAN+rVV10": [3.1, 5.0, 6.3], "optB88-vdW": [3.2, 5.0, 6.4], "RPBE": [5.1, 6.6, 7.7], "range": [2.0, 1.6, 1.4], "range_without_RPBE": [0.7, 0.5, 0.5]}}, "backward": {"rev-vdW-DF2_zero_point_change_to_the_top_eV": -0.09, "rev-vdW-DF2_prefactor_over_the_top_at_300_°C_per_s": "5.2e+12", "log10_rate_constant_per_s": {"rev-vdW-DF2": [-1.0, 1.4, 3.1], "r²SCAN+rVV10": [-2.8, -0.1, 1.9], "optB88-vdW": [-1.9, 0.7, 2.5], "RPBE": [-2.2, 0.4, 2.3], "range": [1.8, 1.5, 1.2], "range_without_RPBE": [1.8, 1.5, 1.2]}}}, "in_rev-vdW-DF2": {"apart": {"CH2CHCC*": "C to 1 Si (×3)", "CHCHCC*": "C to 1 Si (×2)", "H*": "H to 1 Si"}, "along_the_path": {"before": {"eV_against_the_top_on_the_structures_mesh": -0.73, "parting_C5–H7_Å": 1.11, "bonded": "C to 1 Si (×2)"}, "top": {"eV_against_the_top_on_the_structures_mesh": 0.0, "parting_C5–H7_Å": 1.56, "bonded": "C to 1 Si (×2); H to 1 Pt"}, "after": {"eV_against_the_top_on_the_structures_mesh": -0.49, "parting_C5–H7_Å": 3.11, "bonded": "C to 1 Si (×2); H to 1 Pt"}}, "at_the_top": {"bonds_to_the_slab_Å": {"C1–Si(s)": [1.79], "C5–Si(s)": [1.89], "H7–Pt(s)": [1.89]}, "own_bonds_Å": {"C1–C2": 1.24, "C2–C3": 1.38, "C3–H4": 1.09, "C3–C5": 1.4, "C5–H6": 1.1}, "bader_charge_e": -1.45, "bader_charges_e": {"C1": -0.66, "C2": -0.3, "C3": 0.07, "H4": 0.06, "C5": -0.69, "H6": 0.06, "H7": 0.01}, "work_function_eV": {"clean": 5.07, "with_it": 4.86}, "d_band_centre_of_the_bonded_atoms_when_clean_eV": -3.52, "largest_move_of_a_slab_atom_Å": 0.12, "wavenumbers_cm-1": "1027i 86 140 168 293 325 466 488 499 598 679 765 956 1033 1099 1138 1283 1398 2015 3019 3067", "structure_Å": "C1 0.00 0.00 1.60; C2 0.44 0.92 2.31; C3 0.92 2.14 2.74; H4 1.17 2.32 3.79; C5 1.10 3.14 1.78; H6 1.36 4.14 2.14; H7 2.35 2.94 0.87; Si(s) -0.50 -0.30 -0.09; Si(s) 0.64 3.08 -0.06; Pt(s) 2.96 3.30 -0.89"}}, "doubts": ["Some of these results are doubtful; see the notes after them."], "notes_on_the_results": {"doubts": ["CH2CHCC* moves an atom of the slab by 0.99 Å, so it doesn't simply lie on the face as that was cut."]}, "run_times": ["a search for a fragment's poses with the learned potential PET-MAD (103 atoms): 697 s on 16 vCPUs (AMD EPYC).", "a search for a step's saddles with the learned potential PET-MAD (103 atoms): 594 s on 16 vCPUs (AMD EPYC).", "rev-vdW-DF2 search for a saddle and its ends in our DFT code, with the learned potential PET-MAD choosing the steps, 2 runs (103 atoms): 501 to 1,771 s each on 16 vCPUs (AMD EPYC, Intel Xeon).", "rev-vdW-DF2 relaxation of a slab in our DFT code (96 atoms): 43 s on 16 vCPUs (AMD EPYC).", "rev-vdW-DF2 single point on a slab in our DFT code, with a search for lower electronic states, 3 runs (96 to 103 atoms): 25 to 433 s each on 16 vCPUs (AMD EPYC, Intel Xeon).", "r²SCAN+rVV10 single point on a slab in our DFT code, with a search for lower electronic states, 2 runs (96 to 103 atoms): 137 to 144 s each on 16 vCPUs (AMD EPYC).", "optB88-vdW single point on a slab in our DFT code, with a search for lower electronic states, 2 runs (96 to 103 atoms): 42 to 43 s each on 16 vCPUs (AMD EPYC).", "RPBE single point on a slab in our DFT code, with a search for lower electronic states, 2 runs (96 to 103 atoms): 25 to 29 s each on 16 vCPUs (AMD EPYC).", "searches for saddles and their ends with a learned potential, and not DFT (103 atoms): 23 s on one shared H100.", "rev-vdW-DF2 force constants of an adsorbate by finite differences in our DFT code, 2 runs (103 atoms): 335 to 704 s each on 16 vCPUs (AMD EPYC)."]}